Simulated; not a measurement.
{"formula": "CsUTe2F", "space_group": "P2_1/m", "property": "band gap", "method": {"name": "HSE06, without phonons or spin–orbit coupling", "program": "dft", "known_error": "We have no test on such magnets, and in our tests on four magnetic dioxides of actinides HSE06 missed the measured gap by 0.3 eV on average."}, "notes": ["HSE06 with spin–orbit coupling isn't set up here for magnets.", "Spin–orbit coupling, which is left out, splits a partly filled f shell, and may change this gap markedly.", "The remaining notes are on the crystal's structure and ground state.", "A partly filled 5f shell has several states in r²SCAN, and a calculation can end in one that is up to 0.1 eV per atom above the lowest, with another gap and another ranking of the magnetic orders. In our tests, r²SCAN's volumes for metals with moments on uranium ran from 4% too small to 7% too large.", "DFT can miss strong correlation in the 5f bands of uranium, so the real states at the Fermi level may be quite different.", "r²SCAN+rVV10 can give a metal moments that are too large, or that the real one lacks, and can choose the wrong order."], "caution": "The crystal's structure or ground state is in some doubt; see the notes after the results.", "values": {"band_gap_eV": 1.8, "gap_type": "direct", "valence_top_at": "Γ", "conduction_bottom_at": "Γ", "least_direct_gap_eV": 1.8, "band_gap_with_spin_orbit_eV": null}, "structure": {"cell": {"a": 8.209, "b": 4.539, "c": 10.232, "beta": 106.76}, "sites": [["Cs", "2e", 0.1844, 0.25, 0.3129], ["U", "2e", 0.3145, 0.25, 0.8295], ["Te", "2e", 0.6731, 0.25, 0.3645], ["Te", "2e", 0.7062, 0.25, 0.9657], ["F", "2e", 0.0482, 0.25, 0.7646]], "relaxed_in": "r²SCAN+rVV10", "starting_structure": "a calculated one from the Alexandria database"}, "ground_state": {"method": "r²SCAN+rVV10", "program": "dft", "energy_above_hull_meV_per_atom": 7, "band_gap_eV": 0.0, "band_gap_with_spin_orbit_eV": 0.0, "magnetic_order": "ferromagnetic", "kind_of_order_is_decided_in_this_method": false}, "notes_on_the_results": {"notes": ["Both edges belong to the majority spin.", "The structure was relaxed as a metal's, since r²SCAN+rVV10 leaves it no gap.", "The remaining notes are on the crystal's structure and ground state.", "The ground state's moments on uranium are the spins alone, without the orbital moments that spin–orbit coupling brings. The real moments on uranium, and their order, may be quite different, and in many such metals they vanish.", "The magnetic order is undecided, since the lowest states are too close to rank with confidence.", "In its magnetic order, a distortion shifts atoms by up to 0.01 Å, which is averaged out in the structure that is given."]}, "run_times": {"this_property": ["HSE06 single point with band energies (10 atoms, 48 k-points, bands at 9 k-points, spin-polarised): 57 min on 32 vCPUs (AMD EPYC).", "PBEsol+U single point, with its SCF unconverged (10 atoms, 8 k-points, spin-polarised): 35 s on 4 vCPUs (AMD EPYC).", "PBEsol+U single point, 2 runs (10 atoms, 8 k-points, spin-polarised): 13 s to 3.0 min each on 4 vCPUs (AMD EPYC).", "PBEsol+U search for the lowest filling of the orbitals (10 atoms, 8 k-points, spin-polarised, light settings): 4.6 min on 4 vCPUs (AMD EPYC).", "HSE06 single point with band energies, with its SCF unconverged, 2 runs (10 atoms, 48 k-points, bands at 9 k-points, spin-polarised): 1.8 to 3.5 min each on 32 vCPUs (AMD EPYC).", "Together these used 34 vCPU-hours."]}}